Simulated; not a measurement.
{"formula": "CuAu6In2", "space_group": "P4_2/mnm", "property": "plasma frequency and Fermi velocity", "method": {"name": "r²SCAN", "program": "The DFT code and BoltzTraP2 26.3.1", "known_error": "In our tests on 28 metals, its plasma frequencies missed the measured ones by 13% in the median and were mostly too high, most of all in the magnets Fe and FeSn, at 1.7 and 2.6 times the measured."}, "notes": ["BoltzTraP2 interpolated the bands from 2904 irreducible k-points. The sums over the Fermi surface are at 300 K, without spin–orbit coupling. The plasma frequency is Drude's, unscreened. All electrons are taken to have one mean free path λ, which isn't calculated. Correlations that make electrons heavier are left out."], "structure": {"cell": {"a": 8.798, "c": 4.099}, "sites": [["Cu", "2a", 0, 0, 0], ["Au", "4f", 0.3501, 0.3501, 0], ["Au", "8i", -0.0005, 0.6727, 0], ["In", "4g", 0.3267, 0.6733, 0]], "relaxed_in": "r²SCAN", "starting_structure": "a calculated one from the Alexandria database"}, "values": {"plasma_frequency_eV": 6.69, "rms_fermi_velocity_1e5_m_per_s": 11.1, "resistivity_times_mean_free_path_1e-16_ohm_m2": 13.1, "lowest_plasma_frequency_eV": 6.67, "highest_plasma_frequency_eV": 6.73, "resistivity_times_mean_free_path_along_best_axis_1e-16_ohm_m2": 12.9, "resistivity_times_mean_free_path_along_worst_axis_1e-16_ohm_m2": 13.3}, "ground_state": {"method": "r²SCAN", "program": "dft", "energy_above_hull_meV_per_atom": 23, "magnetic_order": "none"}, "notes_on_the_results": {"notes": ["The plasma frequency is 6.67 eV in the ab plane and 6.73 along c, with a root mean square of 6.69. On their own k-mesh, these sums have 0.24 states per eV and atom at the Fermi level.", "The resistivity times λ is 13.3 × 10⁻¹⁶ Ω m² in the ab plane and 12.9 along c, with a harmonic mean of 13.1."]}, "run_times": {"this_property": ["r²SCAN single point with band energies, 17 runs (18 atoms, 160 k-points): from 17 s (bands at 36 k-points) to 96 s (bands at 320 k-points) on 16 vCPUs, summing to 16 min.", "BoltzTraP2, band interpolation and Boltzmann transport, 6 runs (18 atoms): from 12 s (8 bands, 36 irreducible k-points) to 76 s (9 bands, 2,904 irreducible k-points) on 4 vCPUs (AMD EPYC), summing to 2.6 min.", "Together these used 4.5 vCPU-hours."]}}